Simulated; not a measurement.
{"formula": "Mg4TaNb3N8", "space_group": "R-3m", "property": "electric field gradients and quadrupole couplings", "method": {"name": "r²SCAN", "program": "dft", "known_error": "In our tests on 74 crystals, 83 quadrupole couplings of various elements lay typically 10% from the measured ones, and within 25% four times in five, though small ones can be far off."}, "notes": ["The gradients are for atoms at rest. Vzz is the tensor's principal value of largest size. A coupling is the size of eQVzz/h, for the isotope's tabulated quadrupole moment Q (Stone, IAEA, INDC(NDS)-0833, 2021). A site's number counts its element's sites in the structure's order.", "Spin–orbit coupling is left out, which can move the gradients at and beside Ta. In our tests it moved some heavy elements' by next to nothing, and Bi's in Bi₂Se₃ by over half."], "caution": "Some of these results are doubtful; see the notes after them.", "structure": {"cell": {"a": 6.104, "c": 15.495}, "sites": [["Mg", "3a", 0, 0, 0], ["Mg", "9e", 0.5, 0, 0], ["Ta", "3b", 0, 0, 0.5], ["Nb", "9d", 0.5, 0, 0.5], ["N", "6c", 0, 0, 0.2486], ["N", "18h", 0.1649, 0.8351, 0.5811]], "relaxed_in": "r²SCAN", "starting_structure": "a calculated one from the Alexandria database"}, "values": {"sites": {"Mg1": {"Vzz_1e21_V_per_m2": 0.01}, "Mg2": {"Vzz_1e21_V_per_m2": -0.1, "asymmetry": 0.1, "isotope": "25Mg", "quadrupole_coupling_size_MHz": 0.501, "highest_NQR_line_MHz": 0.15}, "Ta": {"Vzz_1e21_V_per_m2": -8.37, "asymmetry": 0.0, "isotope": "181Ta", "quadrupole_coupling_size_MHz": 642, "highest_NQR_line_MHz": 138}, "Nb": {"Vzz_1e21_V_per_m2": -3.44, "asymmetry": 0.0, "Vzz_axis": "at 45° to its shortest bond (to N)", "isotope": "93Nb", "quadrupole_coupling_size_MHz": 26.6, "highest_NQR_line_MHz": 4.44}, "N1": {"Vzz_1e21_V_per_m2": -0.37, "asymmetry": 0.0, "isotope": "14N", "quadrupole_coupling_size_MHz": 0.182, "highest_NQR_line_MHz": 0.137}, "N2": {"Vzz_1e21_V_per_m2": -0.37, "asymmetry": 0.44, "isotope": "14N", "quadrupole_coupling_size_MHz": 0.184, "highest_NQR_line_MHz": 0.158}}}, "ground_state": {"method": "r²SCAN", "program": "dft", "energy_above_hull_meV_per_atom": 105, "magnetic_order": "none"}, "notes_on_the_results": {"notes": ["Among the atoms of Nb, Vzz lies along 3 different directions.", "By Löwdin's projections, Nb's d orbitals hold 3.73 electrons, and dxy + dx²−y² − (dxz + dyz)/2 − dz² is −0.11, with z along the axis of Vzz. These counts move charge from anions to cations, so they compare only between sites with like neighbours, and to about 0.03 electron. A positive imbalance makes Vzz more positive, but uneven p orbitals, which aren't counted, often outweigh it.", "At Mg1, Mg2, Ta, N1 and N2, a coarser mesh of k-points may change the gradient by up to a quarter, or by 0.04 × 10²¹ V/m² where it is small.", "At Mg1 the asymmetry comes out as 0.00, and 25Mg's coupling and highest NQR line as 0.051 and 0.015 MHz. Only Vzz is given as a value, and it shows only that the gradient is near zero, since in a metal so small a one may be mostly the k-mesh's noise."]}, "run_times": {"this_property": ["r²SCAN single point with electric field gradients (16 atoms, 11×11×11 k-mesh): 13 s on 16 vCPUs (AMD EPYC).", "r²SCAN single point with electric field gradients (16 atoms, 8×8×8 k-mesh): 15 s on 4 vCPUs (AMD EPYC).", "r²SCAN single point (16 atoms, 11×11×11 k-mesh): 14 s on 16 vCPUs (AMD EPYC).", "Together these used 8.2 vCPU-minutes."]}}